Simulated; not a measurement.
{"formula": "Zr2CuAl2", "space_group": "C2/m", "property": "electric field gradients and quadrupole couplings", "method": {"name": "r²SCAN", "program": "dft", "known_error": "In our tests on 74 crystals, 83 quadrupole couplings of various elements lay typically 10% from the measured ones, and within 25% four times in five, though small ones can be far off."}, "notes": ["The gradients are for atoms at rest. Vzz is the tensor's principal value of largest size. A coupling is the size of eQVzz/h, for the isotope's tabulated quadrupole moment Q (Stone, IAEA, INDC(NDS)-0833, 2021). A site's number counts its element's sites in the structure's order."], "structure": {"cell": {"a": 10.06, "b": 4.127, "c": 9.78, "beta": 117.23}, "sites": [["Zr", "4i", 0.0019, 0, 0.177], ["Zr", "4i", 0.1814, 0, 0.598], ["Cu", "4i", 0.2788, 0, 0.1565], ["Al", "4i", 0.3501, 0, 0.9389], ["Al", "4i", 0.4778, 0, 0.6202]], "relaxed_in": "r²SCAN", "starting_structure": "a calculated one from the Alexandria database"}, "values": {"sites": {"Zr1": {"Vzz_1e21_V_per_m2": -5.22, "asymmetry": 0.08, "isotope": "91Zr", "quadrupole_coupling_size_MHz": 22.2, "highest_NQR_line_MHz": 6.65}, "Zr2": {"Vzz_1e21_V_per_m2": 5.78, "asymmetry": 0.72, "isotope": "91Zr", "quadrupole_coupling_size_MHz": 24.6, "highest_NQR_line_MHz": 6.82}, "Cu": {"Vzz_1e21_V_per_m2": 2.1, "asymmetry": 0.23, "Vzz_axis": "at 74° to its shortest bond (to Al)", "isotope": "63Cu", "quadrupole_coupling_size_MHz": 11.1, "highest_NQR_line_MHz": 5.62}, "Al1": {"Vzz_1e21_V_per_m2": 1.74, "asymmetry": 0.44, "isotope": "27Al", "quadrupole_coupling_size_MHz": 6.17, "highest_NQR_line_MHz": 1.79}, "Al2": {"Vzz_1e21_V_per_m2": 0.95, "asymmetry": 0.8, "isotope": "27Al", "quadrupole_coupling_size_MHz": 3.36, "highest_NQR_line_MHz": 0.918}}}, "ground_state": {"method": "r²SCAN", "program": "dft", "energy_above_hull_meV_per_atom": 48, "magnetic_order": "none"}, "notes_on_the_results": {"notes": ["By Löwdin's projections, Cu's d orbitals hold 9.66 electrons, and dxy + dx²−y² − (dxz + dyz)/2 − dz² is −0.02, with z along the axis of Vzz. These counts move charge from anions to cations, so they compare only between sites with like neighbours, and to about 0.03 electron. A positive imbalance makes Vzz more positive, but uneven p orbitals, which aren't counted, often outweigh it.", "At Zr1, Zr2, Al1 and Al2, a coarser mesh of k-points may change the gradient by up to a quarter, or by 0.04 × 10²¹ V/m² where it is small."]}, "run_times": {"this_property": ["r²SCAN single point with electric field gradients, 2 runs (10 atoms): 18 s (1,024 k-points) and 33 s (2,240 k-points) on 16 vCPUs (AMD EPYC).", "r²SCAN single point (10 atoms, 540 k-points): 14 s on 16 vCPUs (AMD EPYC).", "Together these used 17 vCPU-minutes."]}}